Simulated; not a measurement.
{"formula": "Cu5O2(SeO3)2Cl2", "space_group": "P2_1/c", "property": "effective masses", "method": {"name": "r²SCAN without spin–orbit coupling or phonons, as the bare bands' conductivity masses, averaged over each edge's carriers at 300 K", "program": "The DFT code and BoltzTraP2 26.3.1"}, "notes": ["A carrier's mass is the harmonic mean over directions.", "The distance to the next band is the least at one k-point, among the states within 0.1 eV of the edge.", "The moments are held in their order, which a real crystal may have lost at 300 K. Another order, even of nearly the same energy, can halve or double a heavy mass.", "Values are capped at 50 mₑ. A heavier mass is only rough, and the interpolation's noise can make it far too light.", "The remaining notes are on the crystal's structure and ground state.", "r²SCAN can choose the wrong magnetic order, or give one to a crystal that really has none."], "caution": "Some of these results are doubtful; see the notes after them.", "structure": {"cell": {"a": 6.054, "b": 13.732, "c": 5.609, "beta": 95.55}, "sites": [["Cu", "2a", 0, 0, 0], ["Cu", "4e", 0.0714, 0.1883, 0.4512], ["Cu", "4e", 0.2401, 0.5035, 0.0099], ["Se", "4e", 0.4376, 0.1346, 0.101], ["Cl", "4e", 0.1682, 0.6746, 0.7655], ["O", "4e", 0.0045, 0.5609, 0.1803], ["O", "4e", 0.2514, 0.2214, 0.186], ["O", "4e", 0.275, 0.0576, 0.9272], ["O", "4e", 0.4742, 0.0722, 0.3685]], "relaxed_in": "r²SCAN", "starting_structure": "a measured one from the Crystallography Open Database"}, "values": {"electron_mass_mₑ": 16, "electron_masses_by_direction_mₑ": {"along b": 11, "at 5° from c": 12, "at 5° from the normal to the bc plane": "over 50"}, "electron_density_of_states_mass_mₑ": 12, "effective_density_of_conduction_states_at_300_K_per_cm3": 9.9e+20, "distance_to_the_next_conduction_band_of_its_spin_eV": 0.0, "hole_mass_mₑ": 9.2, "hole_masses_by_direction_mₑ": {"along b": 5.3, "along c": 11, "normal to the bc plane": 22}, "hole_density_of_states_mass_mₑ": 8.0, "effective_density_of_valence_states_at_300_K_per_cm3": 5.7e+20, "distance_to_the_next_valence_band_of_its_spin_eV": 0.0}, "ground_state": {"method": "r²SCAN", "program": "dft", "energy_above_hull_meV_per_atom": 0, "magnetic_order": "antiferromagnetic"}, "notes_on_the_results": {"notes": ["Electrons: 10.6 mₑ along b, 11.8 at 5° from c and 98 at 5° from the normal to the bc plane, with a harmonic mean of 15.9. Their density-of-states mass, with all bands and valleys, is 11.6 mₑ. At the edge's own wavevector, the next band of its spin lies 0.07 eV higher. Among the states within 0.1 eV of the edge, that vertical distance falls to zero.", "The gap of these bands, 0.87 eV, is well under HSE06's, 2.98, but HSE06 can overstate the gaps of such compounds, so either may be the nearer.", "The magnetic cell is twice as large as the crystal's primitive cell. That folds the bands, so the next band can be the same one, brought from another wavevector.", "The remaining notes are on the crystal's structure and ground state.", "Without a U, the gap in r²SCAN of a compound with moments on an open d shell can be several times too narrow."], "on_the_method": {"known_error": "We have no test on magnets or on bands as narrow as its electrons' and holes', whose masses depend strongly on the functional, and whose real carriers often hop as small polarons."}}, "run_times": {"this_property": ["r²SCAN single point with band energies, 12 runs (68 atoms, 48 k-points, spin-polarised): from 61 s (bands at 1 k-point) to 8.4 min (bands at 124 k-points) on 16 vCPUs, summing to 49 min.", "BoltzTraP2, band interpolation and Boltzmann transport (68 atoms, 32 bands, 413 irreducible k-points): 6 s on 4 vCPUs (AMD EPYC).", "Together these used 13 vCPU-hours."]}}